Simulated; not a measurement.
{"formula": "Gd(SeO4)Cl", "space_group": "C2/m", "property": "band gap", "method": {"name": "HSE06, without phonons or spin–orbit coupling", "program": "dft", "known_error": "In our tests on crystals other than halides to which it gave 4 to 6 eV, HSE06 missed 14 measured band gaps by 0.4 eV on average, nearly always too narrow, and 28 edges of absorption by as much, either way."}, "notes": ["HSE06 with spin–orbit coupling isn't set up here for magnets.", "Coordinates of k are in the reciprocal axes of the conventional cell.", "The remaining notes are on the crystal's structure and ground state.", "r²SCAN can choose the wrong magnetic order, or give one to a crystal that really has none."], "caution": "The crystal's structure or ground state is in some doubt; see the notes after the results.", "structure": {"cell": {"a": 9.983, "b": 7.155, "c": 6.672, "beta": 104.46}, "sites": [["Gd", "4i", 0.2233, 0, 0.1293], ["Se", "4i", 0.364, 0, 0.7318], ["Cl", "4i", 0.0214, 0, 0.7647], ["O", "4i", 0.2777, 0, 0.492], ["O", "4i", 0.4706, 0, 0.2422], ["O", "8j", 0.1856, 0.3235, 0.14]], "relaxed_in": "r²SCAN", "starting_structure": "a calculated one from the Open Quantum Materials Database"}, "values": {"band_gap_eV": 4.62, "gap_type": "direct", "valence_top_at": "Γ", "conduction_bottom_at": "Γ", "least_direct_gap_eV": 4.62, "band_gap_with_spin_orbit_eV": null}, "ground_state": {"method": "r²SCAN", "program": "dft", "energy_above_hull_meV_per_atom": 0, "band_gap_eV": 3.43, "magnetic_order": "ferromagnetic", "kind_of_order_is_decided_in_this_method": false}, "notes_on_the_results": {"notes": ["Both edges belong to the majority spin.", "The conduction bands are as low at the zone-boundary point k = (0, 0, 0.5), to within 0.01 eV.", "The remaining notes are on the crystal's structure and ground state.", "The magnetic order is undecided, since the lowest states are too close to rank with confidence.", "The gap depends on the order: in r²SCAN and on the same k-points, another state, with opposed spins and no net moment, has a gap that is 0.10 eV wider."]}, "run_times": {"this_property": ["HSE06 single point with band energies (14 atoms, 3×3×3 k-mesh, bands at 10 k-points, spin-polarised): 17 s on 16 vCPUs (AMD EPYC)."]}}